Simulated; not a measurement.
{"formula": "Sr2Ag4Zn3Al", "space_group": "P-4m2", "property": "plasma frequency and Fermi velocity", "method": {"name": "r²SCAN", "program": "The DFT code and BoltzTraP2 26.3.1", "known_error": "In our tests on 28 metals, its plasma frequencies missed the measured ones by 13% in the median and were mostly too high, most of all in the magnets Fe and FeSn, at 1.7 and 2.6 times the measured."}, "notes": ["BoltzTraP2 interpolated the bands from 616 irreducible k-points. The sums over the Fermi surface are at 300 K, without spin–orbit coupling. The plasma frequency is Drude's, unscreened. All electrons are taken to have one mean free path λ, which isn't calculated. Correlations that make electrons heavier are left out."], "values": {"plasma_frequency_eV": 5.0, "rms_fermi_velocity_1e5_m_per_s": 6.99, "resistivity_times_mean_free_path_1e-16_ohm_m2": 14.7, "lowest_plasma_frequency_eV": 4.17, "highest_plasma_frequency_eV": 5.37, "resistivity_times_mean_free_path_along_best_axis_1e-16_ohm_m2": 12.4, "resistivity_times_mean_free_path_along_worst_axis_1e-16_ohm_m2": 23.1}, "structure": {"cell": {"a": 4.494, "c": 10.772}, "sites": [["Sr", "2g", 0, 0.5, 0.2479], ["Ag", "1a", 0, 0, 0], ["Ag", "1b", 0.5, 0.5, 0], ["Ag", "2g", 0, 0.5, 0.63], ["Zn", "1c", 0.5, 0.5, 0.5], ["Zn", "2g", 0, 0.5, 0.8725], ["Al", "1d", 0, 0, 0.5]], "relaxed_in": "r²SCAN", "starting_structure": "a calculated one from the Alexandria database"}, "ground_state": {"method": "r²SCAN", "program": "dft", "energy_above_hull_meV_per_atom": 56, "magnetic_order": "none"}, "notes_on_the_results": {"notes": ["The plasma frequency is 5.37 eV in the ab plane and 4.17 along c, with a root mean square of 5.00. On their own k-mesh, these sums have 0.43 states per eV and atom at the Fermi level.", "The resistivity times λ is 12.4 × 10⁻¹⁶ Ω m² in the ab plane and 23.1 along c, with a harmonic mean of 14.7."]}, "run_times": {"this_property": ["r²SCAN single point with band energies (10 atoms, 196 k-points, bands at 50 k-points): 31 s on 4 vCPUs (Intel Xeon).", "r²SCAN single point with band energies, 6 runs (10 atoms, 196 k-points): from 17 s (bands at 252 k-points) to 93 s (bands at 320 k-points) on 16 vCPUs (Intel Xeon), summing to 5.5 min.", "BoltzTraP2, band interpolation and Boltzmann transport, 4 runs (10 atoms, 10 bands): from 8 s (50 irreducible k-points) to 12 s (616 irreducible k-points) on 4 vCPUs (AMD EPYC), summing to 37 s.", "Together these used 92 vCPU-minutes."]}}